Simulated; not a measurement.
{"formula": "Cs2LiAu3F12", "space_group": "R-3", "property": "spin–orbit splittings at the band edges", "method": {"name": "r²SCAN with spin–orbit coupling", "program": "dft", "known_error": "In our tests on 11 semiconductors with no atom heavier than tellurium, r²SCAN's split-off energies were typically 5% under the measured ones (in Carrier and Wei, arXiv:cond-mat/0403409), while its gaps are usually too narrow, and its spin splittings have had only one test against measurement (Sakano et al., arXiv:1205.3005)."}, "notes": ["The bands, and so the gap, were made self-consistent with spin–orbit coupling, with no atom moved.", "The crystal has an inversion, which with time reversal keeps every level twofold, so no band's spins are split.", "Coordinates of k are in the reciprocal axes of the conventional cell.", "The remaining notes are on the crystal's structure and ground state.", "In our tests on compounds of Rh, Ir, Pd, Pt or Au with oxygen or a halogen, the gap in r²SCAN was typically 30 to 50% narrower than HSE06's, which may itself be too wide.", "With spin–orbit coupling a gap in r²SCAN is usually too narrow, so it needn't be nearer the real one than the gap without."], "structure": {"cell": {"a": 7.984, "c": 16.705}, "sites": [["Cs", "6c", 0, 0, 0.3696], ["Li", "3a", 0, 0, 0], ["Au", "9d", 0.5, 0, 0.5], ["F", "18f", 0.0139, 0.218, 0.9289], ["F", "18f", 0.0583, 0.6006, 0.897]], "relaxed_in": "r²SCAN", "starting_structure": "a guess, made by putting other elements into another crystal's structure, and relaxing or resizing it with learned potentials"}, "values": {"r²SCAN_gap_without_the_coupling_eV": 2.95, "r²SCAN_gap_with_the_coupling_eV": 2.83, "valence_top_at": "Γ", "conduction_bottom_at": "zone-boundary point k = (0, 0.5, 1)", "valence_spin_splitting_meV": 0, "valence_spin_splitting_coefficient_α_eV_Å": 0, "conduction_spin_splitting_meV": 0, "conduction_spin_splitting_coefficient_α_eV_Å": 0}, "ground_state": {"method": "r²SCAN", "program": "dft", "energy_above_hull_meV_per_atom": 0, "magnetic_order": "none"}, "notes_on_the_results": {"notes": ["Without the coupling, the conduction edge at the zone-boundary point k = (0, 0.5, 1) has three levels within 146 meV. With it, the second pair of levels there lies 111 meV higher than the first, and the third 146 meV higher. The closest fit to one threefold level has a split-off energy of 7.2 meV. That doesn't count as a value, since unrelated levels can fit so small an energy by chance.", "Without the coupling, the valence edge isn't a threefold level that lies clear of the other bands, so it gets no split-off energy."]}, "run_times": {"this_property": ["r²SCAN+SOC single point with band energies (18 atoms, 50 k-points, with a search for the band edges over many further k-points): 53 s on 16 vCPUs (Intel Xeon)."]}}